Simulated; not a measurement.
{"formula": "C14H20Cl2N2Na2O7S2", "space_group": "C2", "property": "Pockels effect", "method": {"name": "r²SCAN perturbation theory for χ⁽²⁾, the Raman tensors and the Born charges, and r²SCAN+rVV10 finite displacements for the vibrations at Γ, in a clamped cell at 0 K and at low optical frequency", "program": "The DFT code, with our own scripts for combining those by Veithen, Gonze and Ghosez's formula", "known_error": "In our tests on ten bulk crystals with gaps over 1.5 eV in r²SCAN, a main entry was typically 16% from the measured one and 0.6 to 1.3 times it, but three or four times off against films of AlN and GaN, and other entries were rougher."}, "notes": ["r is in Voigt's notation, with x along a, y along b and z normal to both. Symmetry gives the entries that aren't listed, and all change sign in the inverted crystal.", "Each largest value is over all polarisations of the light and directions of the field. The field's sense, which isn't given, is the one that makes r positive, and its parts' signs follow that.", "A field E changes the refractive index n by −n³rE/2.", "The groups that contain hydrogen are held in one orientation here. In a real crystal such groups often turn or are disordered, which can average their share of the effect away.", "The electrons' and the ions' parts are given for the six largest entries only.", "The remaining notes are on the crystal's structure and ground state.", "The gap in r²SCAN+rVV10 is typically 20 to 30% too narrow, by our tests."], "caution": "Some of these results are doubtful; see the notes after them.", "values": {"largest_r_pm_per_V": 0.82, "largest_n3r_pm_per_V": 3.61, "largest_n3r_over_the_permittivity_along_the_field_pm_per_V": 1.01, "of_the_largest_r": {"light_polarised": "at θ = 43° from z and φ = 94° from x", "field": "at θ = 30° from z and φ = 157° from x", "electrons_part_pm_per_V": 0.22, "ions_part_pm_per_V": 0.61, "clamped_permittivity_along_the_field": 3.57}, "r_pm_per_V": {"r43": -0.71, "r32": -0.42, "r41": 0.38, "r22": 0.13, "r61": -0.06, "r63": 0.05, "r52": -0.03, "r12": 0.03}, "electrons_parts_pm_per_V": {"r43": -0.26, "r32": -0.24, "r41": -0.01, "r22": 0.31, "r61": -0.01, "r63": 0.0}, "ions_parts_pm_per_V": {"r43": -0.46, "r32": -0.18, "r41": 0.38, "r22": -0.17, "r61": -0.05, "r63": 0.05}, "refractive_indices_for_light_polarised": {"along b": 1.604, "at θ = 39° from z and φ = 180° from x": 1.641, "at θ = 51° from z and φ = 0° from x": 1.705}}, "structure": {"cell": {"a": 10.746, "b": 6.477, "c": 14.363, "beta": 100.43}, "sites": [["Na", "4c", 0.1442, -0.002, 0.9748], ["C", "4c", 0.0427, 0.8678, 0.6962], ["C", "4c", 0.0972, 0.8837, 0.3361], ["C", "4c", 0.1398, 0.4165, 0.5971], ["C", "4c", 0.146, 0.9651, 0.4252], ["C", "4c", 0.1854, 0.8204, 0.2805], ["C", "4c", 0.1851, 0.3377, 0.6866], ["C", "4c", 0.2247, 0.4803, 0.5407], ["O", "2a", 0, 0.2732, 0], ["O", "4c", 0.0593, 0.8691, 0.1061], ["O", "4c", 0.2068, 0.6738, 0.9093], ["O", "4c", 0.2457, 0.1625, 0.8666], ["N", "4c", 0.0422, 0.529, 0.1683], ["H", "4c", 0.0165, 0.3663, 0.0546], ["H", "4c", 0.0385, 0.4295, 0.5734], ["H", "4c", 0.071, 0.7079, 0.7114], ["H", "4c", 0.0739, 0.955, 0.7612], ["H", "4c", 0.0929, 0.9259, 0.6421], ["H", "4c", 0.0803, 0.0181, 0.469], ["H", "4c", 0.1202, 0.2902, 0.7318], ["H", "4c", 0.1278, 0.6098, 0.8774], ["H", "4c", 0.1916, 0.5422, 0.4704], ["H", "4c", 0.2527, 0.7074, 0.8591], ["S", "4c", 0.1374, 0.7171, 0.1648], ["Cl", "4c", 0.1159, 0.3354, 0.2445]], "relaxed_in": "r²SCAN+rVV10", "starting_structure": "a measured one from the Crystallography Open Database"}, "ground_state": {"method": "r²SCAN+rVV10", "program": "dft", "energy_above_hull_meV_per_atom": 270, "magnetic_order": "none"}, "notes_on_the_results": {"notes": ["The electrons' response keeps r²SCAN's own gap, which is about 3.8 eV on its k-mesh, though a mesh can miss the band edges. The cell is clamped, as above its acoustic resonances, so the part that a piezoelectric strain adds is left out.", "With the force constants stiffer by an assumed error of 0.06 eV/Å², the largest r would be about 0.72 pm/V. With them as much softer, it could change far more.", "The product n³r is largest for about the same light and field as r.", "The ratio of n³r to the clamped permittivity along the field is largest for about the same light and field as r.", "The remaining notes are on the crystal's structure and ground state.", "Its volume ends 5% smaller than in the measured structure from which it began. The calculation leaves out thermal and zero-point expansion."]}, "run_times": {"this_property": ["r²SCAN DFPT Raman tensors and χ⁽²⁾ with their ground state (49 atoms, 18 k-points, 32-point k-mesh for the density and further k-points of its own for the field's response): 2.6 min on 16 vCPUs (Intel Xeon).", "r²SCAN+rVV10 finite-difference Γ-point phonons with their ground state (49 atoms, 24 k-points): 18 min on 16 vCPUs (Intel Xeon).", "r²SCAN DFPT permittivity and Born charges with their ground state (49 atoms, 24 k-points, further k-points of its own for the field's response): 44 s on 16 vCPUs (Intel Xeon).", "Together these used 5.6 vCPU-hours."]}}